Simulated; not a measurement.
{"formula": "Y2Au2In3", "space_group": "C2/m", "property": "electric field gradients and quadrupole couplings", "method": {"name": "r²SCAN", "program": "dft", "known_error": "These runs use's own PAW data, which differ from the ground state's."}, "notes": ["The gradients are for atoms at rest. Vzz is the tensor's principal value of largest size. A coupling is the size of eQVzz/h, for the isotope's tabulated quadrupole moment Q (Stone, IAEA, INDC(NDS)-0833, 2021). A site's number counts its element's sites in the structure's order.", "Spin–orbit coupling is left out, which can move the gradients at and beside Au and In. In our tests it moved some heavy elements' by next to nothing, and Bi's in Bi₂Se₃ by over half.", "At Y, In1 and In2, a coarser mesh of k-points may change the gradient by up to a quarter, or by 0.04 × 10²¹ V/m² where it is small."], "caution": "Some of these results are doubtful; see the notes after them.", "structure": {"cell": {"a": 10.883, "b": 4.379, "c": 7.423, "beta": 113.08}, "sites": [["Y", "4i", 0.3544, 0, 0.2075], ["Au", "4i", 0.3366, 0, 0.7848], ["In", "2a", 0, 0, 0], ["In", "4i", 0.1114, 0, 0.4351]], "relaxed_in": "r²SCAN", "starting_structure": "a calculated one from the Alexandria database"}, "values": {"sites": {"Y": {"Vzz_1e21_V_per_m2": 2.08, "asymmetry": 0.55}, "Au": {"Vzz_1e21_V_per_m2": -8.72, "asymmetry": 0.9, "Vzz_axis": "at 75° to its shortest bond (to In)", "isotope": "197Au", "quadrupole_coupling_size_MHz": 115, "highest_NQR_line_MHz": 65.0}, "In1": {"Vzz_1e21_V_per_m2": -7.67, "asymmetry": 0.89, "isotope": "115In", "quadrupole_coupling_size_MHz": 143, "highest_NQR_line_MHz": 22.2}, "In2": {"Vzz_1e21_V_per_m2": 6.51, "asymmetry": 0.2, "isotope": "115In", "quadrupole_coupling_size_MHz": 122, "highest_NQR_line_MHz": 20.2}}}, "ground_state": {"method": "r²SCAN", "program": "dft", "energy_above_hull_meV_per_atom": 75, "magnetic_order": "none"}, "notes_on_the_results": {"notes": ["By Löwdin's projections in the DFT code, Au's d orbitals hold 9.58 electrons, and dxy + dx²−y² − (dxz + dyz)/2 − dz² is −0.02, with z along the axis of Vzz. These counts move charge from anions to cations, so they compare only between sites with like neighbours, and to about 0.03 electron. A positive imbalance makes Vzz more positive, but uneven p orbitals, which aren't counted, often outweigh it.", "The gradient at Au is less sure than the known error says. Those of linear gold(I) were 11 to 38% too small, and those of square-planar gold(III) up to 1.9 mm/s off, most of all where the measured one is near zero.", "Where the asymmetry is near 1, Vzz's sign and axis say little."]}, "run_times": {"this_property": ["r²SCAN single point with electric field gradients (7 atoms, 2,673 k-points): 60 s on 16 vCPUs (Intel Xeon).", "r²SCAN single point with electric field gradients on a coarser k-mesh as a check (7 atoms, 1,323 k-points): 50 s on 4 vCPUs (Intel Xeon).", "r²SCAN single point (7 atoms, 525 k-points): 38 s on 4 vCPUs (AMD EPYC).", "Together these used 22 vCPU-minutes."]}}